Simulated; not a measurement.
{"formula": "SrAu2F8", "space_group": "Pnnm", "property": "spin–orbit splittings at the band edges", "method": {"name": "r²SCAN with spin–orbit coupling", "program": "dft", "known_error": "In our tests on 11 semiconductors with no atom heavier than tellurium, r²SCAN's split-off energies were typically 5% under the measured ones (in Carrier and Wei, arXiv:cond-mat/0403409), while its gaps are usually too narrow, and its spin splittings have had only one test against measurement (Sakano et al., arXiv:1205.3005)."}, "notes": ["The bands, and so the gap, were made self-consistent with spin–orbit coupling, with no atom moved.", "The crystal has an inversion, which with time reversal keeps every level twofold, so no band's spins are split.", "Coordinates of k are in the reciprocal axes of the conventional cell.", "The remaining notes are on the crystal's structure and ground state.", "In our tests on compounds of Rh, Ir, Pd, Pt or Au with oxygen or a halogen, the gap in r²SCAN was typically 30 to 50% narrower than HSE06's, which may itself be too wide.", "With spin–orbit coupling a gap in r²SCAN is usually too narrow, so it needn't be nearer the real one than the gap without."], "caution": "The crystal's structure or ground state is in some doubt; see the notes after the results.", "structure": {"cell": {"a": 5.497, "b": 11.499, "c": 5.823}, "sites": [["Sr", "2a", 0, 0, 0], ["Au", "4g", 0.1814, 0.3028, 0], ["F", "8h", 0.1622, 0.1799, 0.2258], ["F", "8h", 0.1985, 0.4219, 0.2327]], "relaxed_in": "r²SCAN", "starting_structure": "a guess, made by putting other elements into another crystal's structure, and relaxing or resizing it with learned potentials"}, "values": {"r²SCAN_gap_without_the_coupling_eV": 3.05, "r²SCAN_gap_with_the_coupling_eV": 2.85, "valence_top_at": "Γ", "conduction_bottom_at": "zone-boundary point k = (0, 0.5, 0.5)", "valence_spin_splitting_meV": 0, "valence_spin_splitting_coefficient_α_eV_Å": 0, "conduction_spin_splitting_meV": 0, "conduction_spin_splitting_coefficient_α_eV_Å": 0}, "ground_state": {"method": "r²SCAN", "program": "dft", "energy_above_hull_meV_per_atom": 20, "magnetic_order": "none"}, "notes_on_the_results": {"notes": ["Without the coupling, neither edge is a threefold level that lies clear of the other bands, so no split-off energy is given.", "The remaining notes are on the crystal's structure and ground state.", "The crystal's relaxation began in space group P2_1/c with 22 atoms in the primitive cell, and ended within 0.03 Å of the higher symmetry of space group Pnnm.", "The crystal lies 20 meV per atom above another structure of this formula, one built by analogy with a form of BaAu₂F₈, in space group I-4."]}, "run_times": {"this_property": ["r²SCAN+SOC single point with band energies (22 atoms, 24 k-points, with a search for the band edges over many further k-points): 27 s on 16 vCPUs (AMD EPYC)."]}}